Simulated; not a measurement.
{"formula": "LaNbO4", "space_group": "P2/c", "property": "relaxed structure and formation energy", "method": {"name": "r²SCAN", "program": "dft", "known_error": "On oxides and halides in our tests, it missed measured formation enthalpies by 0.07 eV per atom and volumes by 1% on average. Its competing phases and elements may have used any of our builds. Put on one zero, their energies agreed within 0.13 meV per atom in nine of ten, but about one magnetic run in fifty ended in another state."}, "notes": ["A learned potential took the relaxation's first steps, and DFT finished it. No distortion of lower symmetry was looked for, except any that an order of spins or orbitals brings, so the crystal may be unstable against one.", "The hull is built from a list of measured and predicted phases of these elements, in the same method. Most of those were relaxed by a learned potential and then loosely by DFT, which in a few left the potential's cell as it was.", "In our tests the cohesive energies of 22 transition metals missed by 0.4 eV per atom on average, and a compound carries its elements' errors in proportion.", "A label such as O1 counts that element's sites, in the structure's order.", "The formation energy is relative to double hcp La, bcc Nb and O₂ molecules.", "In a wide-gap oxide of Ti, V, Nb, Ta, Mo or W, the gap in r²SCAN is typically 0 to 15% below the measured edge of absorption, by our tests."], "structure": {"cell": {"a": 5.299, "b": 5.711, "c": 5.496, "beta": 95.76}, "sites": [["La", "2e", 0, 0.2396, 0.25], ["Nb", "2f", 0.5, 0.69, 0.25], ["O", "4g", 0.2627, 0.0981, 0.6105], ["O", "4g", 0.275, 0.4393, 0.9834]], "relaxed_in": "r²SCAN", "before_relaxation": {"source": "a calculated one from the Alexandria database", "space_group": "P2/c", "cell": {"a": 5.33, "b": 5.766, "c": 5.544, "beta": 95.93}, "sites": [["La", "2e", 0, 0.2402, 0.25], ["Nb", "2f", 0.5, 0.6904, 0.25], ["O", "4g", 0.2597, 0.0967, 0.6091], ["O", "4g", 0.2731, 0.439, 0.985]]}}, "values": {"formation_energy_eV_per_atom": -3.417, "energy_above_hull_meV_per_atom": 7, "cohesive_energy_eV_per_atom": 7.04, "band_gap_eV": 3.87, "gap_is_direct": false, "least_direct_gap_eV": 4.06, "density_g_per_cm3": 5.94, "volume_Å3_per_atom": 13.79, "magnetic_order": "none", "dimensions_of_bonding": 3, "is_polar": false, "nearest_neighbours_Å": {"Nb–O": 1.85, "La–O": 2.44}, "neighbours": {"La": "8 O at 2.44 to 2.60 Å", "Nb": "6 O (2 at 1.85, 2 at 1.98 and 2 at 2.30 Å)", "O1": "1 Nb at 1.85 Å and 2 La at 2.44 and 2.54 Å", "O2": "2 Nb at 1.98 and 2.30 Å and 2 La at 2.45 and 2.60 Å"}, "shortest_distances_of_other_pairs_Å": {"Nb–Nb": 3.5, "La–Nb": 3.64, "La–La": 3.88}, "lowest_mixture_of_other_formulas": [{"formula": "LaNb3O9", "space_group": "P2_1/m", "share_of_atoms": 0.542, "formation_energy_eV_per_atom": -3.14, "structure_is_from": "Alexandria"}, {"formula": "La3NbO7", "space_group": "Pnma", "share_of_atoms": 0.458, "formation_energy_eV_per_atom": -3.578, "structure_is_from": "the Materials Project"}], "energy_above_that_mixture_meV_per_atom": -76}, "measured": ["Measured on LaNbO4 (monoclinic fergusonite, C2/c): band gap 4.35 eV (powder, UV-vis diffuse reflectance).", "Measured on LaNbO4 (monoclinic, C2/c): density 5.906 g/cm³ (powder, X-ray density, XRD unit cell).", "Measured on LaNbO4 (C2/c): optical gap 4.35 eV (from a fit that allows for excitons, at an unstated temperature, by diffuse reflectance, on a powder).", "Measured on LaNbO4 (C2/c): volume 13.85 Å³/atom (diffraction).", "Measured on LaNbO4 (C2/c): volume 13.95 Å³/atom (diffraction)."], "notes_on_the_results": {"notes": ["Through its 8 O, La shares edges with 4 La and 4 Nb, and corners with 4 Nb. Through its 6 O, Nb shares edges with 4 La and 2 Nb, and corners with 4 La.", "The crystal lies 7 meV per atom above another structure of this formula, a measured one (COD 1525401) in space group C2/c. That structure has a formation energy of −3.424 eV per atom and 13.9 Å³ per atom, and is listed with 12 atoms in its primitive cell. On its own mesh of k-points, that structure's gap is 4.2 eV in r²SCAN.", "The relaxed crystal is itself among the listed phases, one built by analogy.", "No moments survive from a start with parallel spins.", "The band gap is indirect, from Γ to a point near k = (0.36, 0.5, 0.33). The least direct gap lies at Γ. Here k is in the reciprocal axes of the conventional cell."]}, "run_times": {"relaxation_and_ground_state": ["The learned potential PET-MAD, first guess at the structure, which DFT may not use (12 atoms): 13 s on 4 vCPUs (Intel Xeon).", "r²SCAN single point, 2 runs (12 atoms): 10 s (60 k-points, spin-polarised) and 17 s (224 k-points) on 4 vCPUs (AMD EPYC).", "r²SCAN relaxation (12 atoms, 60 k-points, 7 steps): 16 s on 4 vCPUs (AMD EPYC).", "r²SCAN single point with band energies (12 atoms, 60 k-points, bands at 127 k-points): 7 s on 16 vCPUs (AMD EPYC).", "r²SCAN single point with band energies, 2 runs (12 atoms, 60 k-points): 7 s (bands at 39 k-points) and 7 s (bands at 15 k-points) on 4 vCPUs (AMD EPYC).", "Together these used 6.5 vCPU-minutes."]}}